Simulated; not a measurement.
{"formula": "Ge2Ta2O8(SO4)", "space_group": "Cc", "property": "relaxed structure and formation energy", "method": {"name": "r²SCAN", "program": "dft", "known_error": "On oxides and halides in our tests, it missed measured formation enthalpies by 0.07 eV per atom and volumes by 1% on average. Its competing phases and elements may have used any of our builds. Put on one zero, their energies agreed within 0.13 meV per atom in nine of ten, but about one magnetic run in fifty ended in another state."}, "notes": ["A learned potential took the relaxation's first steps, and DFT finished it. No distortion of lower symmetry was looked for, except any that an order of spins or orbitals brings, so the crystal may be unstable against one.", "The values with spin–orbit coupling rest on a further run, with no atom moved. All the others leave it out.", "The hull is built from a list of measured and predicted phases of these elements, in the same method. Most of those were relaxed by a learned potential and then loosely by DFT, which in a few left the potential's cell as it was.", "In our tests the cohesive energies of 22 transition metals missed by 0.4 eV per atom on average, and a compound carries its elements' errors in proportion.", "A label such as Ge1 counts that element's sites, in the structure's order.", "Our list of phases has no other structure of this formula, so none was compared.", "In a wide-gap oxide of Ti, V, Nb, Ta, Mo or W, the gap in r²SCAN is typically 0 to 15% below the measured edge of absorption, by our tests.", "With spin–orbit coupling a gap in r²SCAN is usually too narrow, so it needn't be nearer the real one than the gap without."], "caution": "Some of these results are doubtful; see the notes after them.", "values": {"formation_energy_eV_per_atom": -2.197, "energy_above_hull_meV_per_atom": 5, "cohesive_energy_eV_per_atom": 5.77, "band_gap_eV": 4.69, "gap_is_direct": false, "least_direct_gap_eV": 4.73, "density_g_per_cm3": 4.6, "volume_Å3_per_atom": 15.53, "magnetic_order": "none", "formation_energy_with_spin_orbit_eV_per_atom": -2.195, "band_gap_with_spin_orbit_eV": 4.58, "least_direct_gap_with_spin_orbit_eV": 4.62, "dimensions_of_bonding": 3, "is_polar": true, "nearest_neighbours_Å": {"S–O": 1.45, "Ge–O": 1.72, "Ta–O": 1.86}, "neighbours": {"Ge1 and Ge2": "4 O at 1.72 to 1.75 Å [GeO₄ tetrahedron, angles 105 to 114°]", "Ta1": "6 O at 1.90 to 2.16 Å [TaO₆ octahedron, uneven bonds, angles 87 to 94°]", "Ta2": "6 O (4 at 1.86 to 1.91 and 2 at 2.15 to 2.33 Å) [TaO₆ octahedron, uneven bonds, angles 80 to 99°]", "S": "4 O (1 at 1.45, 2 at 1.47 and 1 at 1.50 Å)", "O1, O2, O3, O4, O5, O6, O10 and O11": "1 Ge at 1.72 to 1.75 Å and 1 Ta at 1.86 to 1.94 Å (Ge–O–Ta 138 to 171°)", "O7, O8 and O12": "1 S at 1.47 to 1.50 Å and 1 Ta at 2.03 to 2.16 Å (S–O–Ta 144 to 161°)", "O9": "1 S at 1.45 Å and 1 Ta at 2.33 Å (S–O–Ta 153°)"}, "shortest_distances_of_other_pairs_Å": {"Ge–Ta": 3.4}, "lowest_mixture_of_other_formulas": [{"formula": "Ta2O5", "space_group": "C2/c", "share_of_atoms": 0.412, "formation_energy_eV_per_atom": -3.09, "structure_is_by_analogy": true}, {"formula": "Ge(SO4)2", "space_group": "P-3", "share_of_atoms": 0.324, "formation_energy_eV_per_atom": -1.385, "structure_is_from": "our own calculations"}, {"formula": "GeO2", "space_group": "P4_2/mnm", "share_of_atoms": 0.265, "formation_energy_eV_per_atom": -1.818, "structure_is_from": "the Materials Project"}], "energy_above_that_mixture_meV_per_atom": 5}, "structure": {"cell": {"a": 15.599, "b": 8.957, "c": 9.35, "beta": 126.04}, "sites": [["Ge", "4a", 0, 0.0316, 0], ["Ge", "4a", 0.1438, 0.3919, 0.517], ["Ta", "4a", 0.1202, 0.2514, 0.841], ["Ta", "4a", 0.3889, 0.2609, 0.6722], ["S", "4a", 0.3609, 0.1065, 0.0084], ["O", "4a", 0.0221, 0.3272, 0.3392], ["O", "4a", 0.0769, 0.0875, 0.6758], ["O", "4a", 0.0759, 0.14, 0.963], ["O", "4a", 0.1537, 0.3694, 0.7096], ["O", "4a", 0.1509, 0.4189, 0.9887], ["O", "4a", 0.2383, 0.2861, 0.5216], ["O", "4a", 0.2721, 0.1789, 1.0027], ["O", "4a", 0.3541, 0.0544, 0.5296], ["O", "4a", 0.3494, 0.1347, 0.8448], ["O", "4a", 0.4093, 0.428, 0.8103], ["O", "4a", 0.4223, 0.3532, 0.5327], ["O", "4a", 0.4591, 0.1689, 0.1651]], "relaxed_in": "r²SCAN", "before_relaxation": {"source": "a guess, made by putting other elements into another crystal's structure, and relaxing or resizing it with learned potentials", "space_group": "Cc", "cell": {"a": 15.566, "b": 8.956, "c": 9.365, "beta": 125.32}, "sites": [["Ge", "4a", 0, 0.0322, 0], ["Ge", "4a", 0.1425, 0.3909, 0.5117], ["Ta", "4a", 0.118, 0.2507, 0.8379], ["Ta", "4a", 0.3911, 0.2601, 0.6723], ["S", "4a", 0.3628, 0.1092, 0.0121], ["O", "4a", 0.0262, 0.3238, 0.3279], ["O", "4a", 0.075, 0.0833, 0.6786], ["O", "4a", 0.0783, 0.1413, 0.9677], ["O", "4a", 0.1427, 0.3691, 0.6952], ["O", "4a", 0.1508, 0.4199, 0.9837], ["O", "4a", 0.2419, 0.2848, 0.5317], ["O", "4a", 0.27, 0.1843, 0.9919], ["O", "4a", 0.3547, 0.0508, 0.5368], ["O", "4a", 0.3607, 0.1313, 0.8563], ["O", "4a", 0.4144, 0.4266, 0.8119], ["O", "4a", 0.418, 0.353, 0.5245], ["O", "4a", 0.456, 0.1755, 0.1709]]}}, "notes_on_the_results": {"notes": ["Through its 4 O, each Ge shares corners with 4 Ta. Through its 6 O, each Ta shares corners with 4 Ge and 2 S. Through its 4 O, S shares corners with 4 Ta.", "The formation energy is relative to diamond Ge, bcc Ta, orthorhombic S₈ and O₂ molecules.", "The relaxed crystal is itself among the listed phases, one built by analogy with a form of Ta₂Si₂SO₁₂.", "No moments survive from a start with parallel spins.", "The band gap is indirect, from Γ to a point near k = (0, 0.34, 0). At their nearest, the two edges' k-points lie 0.24 Å⁻¹ apart. The least direct gap lies at a point near k = (0, 0.22, 0). Here k is in the reciprocal axes of the conventional cell.", "Its band edges weren't searched for again with spin–orbit coupling, so its gap with that may be too wide."]}, "run_times": {"relaxation_and_ground_state": ["The learned potential PET-MAD, first guess at the structure, which DFT may not use (34 atoms): 19 s on 4 vCPUs (Intel Xeon).", "r²SCAN single point, 2 runs (34 atoms): 21 s (24 k-points, spin-polarised) and 27 s (72 k-points) on 16 vCPUs (AMD EPYC).", "r²SCAN single point (34 atoms, 16 k-points): 26 s on 4 vCPUs (AMD EPYC).", "r²SCAN relaxation (34 atoms, 24 k-points, 8 steps): 33 s on 16 vCPUs (AMD EPYC).", "r²SCAN single point with band energies, 2 runs (34 atoms, 24 k-points): 44 s (bands at 66 k-points) and 44 s (bands at 61 k-points) on 16 vCPUs (AMD EPYC).", "r²SCAN+SOC single point with band energies (34 atoms, 16 k-points, bands at 12 k-points): 48 s on 16 vCPUs (AMD EPYC).", "Together these used 61 vCPU-minutes."]}}